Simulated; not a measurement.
{"title": "A matched pair for the selective deposition of HfO₂: HfCl₄, with acetone as the inhibitor, on W(110) and on SiO₂", "precursor": "HfCl₄ [hafnium tetrachloride]", "inhibitor": "acetone", "series": ["Selective deposition: HfCl₄ [hafnium tetrachloride], after each inhibitor, on two surfaces. The first is bare W(110), and the second is amorphous SiO₂ with 4.1 OH per nm²"], "method": "Plane-wave PAW DFT, on periodic slabs. Learned potentials quenched any glass and proposed the poses and paths, and r²SCAN+rVV10 refined the lowest, so it gives the structures, bond lengths and charges. The other functionals' energies are single points on those structures, with hybrids only where the slab has a gap. A lower pose or path may exist, and only a few sorts of first reaction were searched. On a layer those were up to three sorts at what is left of the surface, and one attack on the inhibitor.", "known_errors": "Such calculations failed our test of whether they predict a measured selectivity. A kinetic rule, which we fixed beforehand, turned their energies into a call of growth on one surface, on the other, or with no selectivity. It was right for 22 of 50 published cases (44%), where always saying “no selectivity” is right for 25. Of the 25 selective cases it got 6 and had 3 backwards, and it called 9 of the other 25 selective. Where all the functionals agreed it was right for 19 of 38. On 24 further cases it got 11, as does that same guess. This tests the slabs, the energies and that rule together, and says nothing of any one energy's accuracy. The simpler comparisons of rates that are given here weren't tested themselves, and neither they nor the methods' agreement should be read as a forecast of whether or where a film grows. Each surface is one small, ideal patch, which is taken to stay as it is. A rate is that of the most reactive site that was found, however scarce, so a face with few such sites can seem as reactive as one with many. Steps, grain boundaries, dirt, later reactions, the precursor's decomposition in the gas and the growth of nuclei are left out, so a ratio of first steps' rates isn't a film's selectivity. This method's transition states missed our check against measurements: r²SCAN+rVV10 put 18 of 19, mostly of small molecules on silicon and metals, lower against the gas than experiments do, and was off by 0.38 eV on average (76% of their mean size, or 3.7 decades in a rate at 250 °C), and rev-vdW-DF2 by 0.30 eV (59%). A second check judged r²SCAN+rVV10's mean errors by pass marks that we fixed beforehand. Its measurements are mostly of small molecules, and its desorptions mostly of weakly bound ones, near 200 K. The 55 free-energy barriers to desorption from metals were 22% off, mostly too high, which passes, but is no better than guessing one value for all (rev-vdW-DF2 was 30% off, mostly too low, and misses). Without Au and Ag r²SCAN+rVV10's error is 32%, which would miss. The 31 on bare oxides and graphite were 18% off, which passes (rev-vdW-DF2 was 29% off, and misses). The 20 prefactors of desorption were 1.5 decades off, mostly too high, which only just passes, but is no better than guessing one value for all. The 16 free-energy barriers to a first reaction on metals were 26% off, mostly too low, which misses (rev-vdW-DF2 was 26% off, mostly too low, and misses). The 14 free-energy barriers to a layer's decomposition on metals were 51% off, mostly too high, which misses, and is no better than guessing one value for all (rev-vdW-DF2 was 50% off, and misses). The worst was four times too high, in a perfect layer that left its fragments no free site, and 3 more layers gave no value. The 10 chances that a precursor reacts at a collision were 4.2 decades off, too high in 8, which misses, and is no better than guessing one value for all (rev-vdW-DF2 was 4.0 decades off, too high in 8, and misses). About half of those references are our estimates from the dose that saturates a face, whereas the calculation is for its best site. The 12 chances that H₂ or CH₄ reacts at a collision with a metal were 1.6 decades off, too high in 12, which passes (rev-vdW-DF2 was 1.0 decades off, too high in 10, and passes). The 43 full layers' densities were 27% off, which misses. On metals the outcome was right for 42 of 43 molecules that react on heating, and 18 of 27 that leave whole, which misses. Another 5 of its slowest cases hadn't ended. No rate was checked for a precursor of Mo, Ru or Hf, on a native oxide, or for any precursor on a layer. The SiO₂ slab isn't in its lowest form. The values here count from the slab as it was prepared, unless they say otherwise.", "definitions": "Energies are electronic ones, in eV, with no zero-point term. A binding energy, a top and a reaction energy count from the surface and the molecule apart, and are negative where they lie lower. A reaction's top is its highest saddle, or what stands in for one, and its products may lie higher still. Its barrier is that top above the whole molecule's bound state, as it's given. No barrier was searched between that state and the gas or a path's start, so the desorption barrier is taken as the binding's size. A reaction's values are those of the site where its path was followed, and its product may lie lower at another. A table of the fastest reaction's rates takes each method's own fastest at each temperature. But on a layer each reaction's way in from the gas was followed too, and gives the top where it's the harder step. A star marks what is bound to the surface, and ·H a molecule or ligand that has taken up a hydrogen.", "rates": {"about": "Rates are by transition-state theory, from each named method's energies on r²SCAN+rVV10's structures, with a value for each temperature. The spread is the range of the methods' logarithms. rev-vdW-DF2 and optB88-vdW are close kin, so their agreement shows little. Gases are ideal, with their translation, rigid rotation, symmetry number and spin. Calculated vibrations are r²SCAN+rVV10's harmonic ones, of the whole molecule and of the surface's light atoms that it engages. A small imaginary one counts as real, and any under 50 cm⁻¹ is raised to that. Vibrations from the clean face are r²SCAN+rVV10's harmonic ones for the same sort of state without the inhibitor, so they leave out any entropy that crowding takes. Estimated vibrations come from a rule of ours, which turns a gas's rigid motions into soft vibrations and is fitted to calculated ones, so their prefactors are only typical ones. On 919 calculated states, most of them outside that fit, it misses the free energy's thermal part by 12% on average (about 13-fold in a rate at 280 °C), and by far more with bulky ligands, so it's shifted to match a like calculated state where there is one. Every site is taken to cover 0.2 nm², to match the calculated one, to ignore its neighbours and to trap each molecule that strikes it while it's empty. Desorption follows from that by detailed balance. “At once” marks a constant over kT/h, about 10¹³ s⁻¹, where this theory fails and no spread is given. A reaction's rate is how fast an unreacted site is converted for good, if that were its only reaction. A product can fall back until its by-product leaves, or until a further step uses it up, which is assumed to take a second. Only the time that a site spends unreacted is counted, so a rate can exceed that step's. An H atom that splits off an arriving molecule on a metal is assumed not to return. The rate includes the wait for a molecule, so it can't exceed the collisions, and methods that all reach that limit may still differ on the barrier. Tunnelling, other conformers and a weakly bound molecule's free gliding are left out, so the spread isn't the whole error. These are single steps on an ideal face, and not rates of growth.", "celsius": [150, 250, 350], "pressures_Pa": {"precursor": 10, "inhibitor": 100}}, "surfaces": {"W(110)": {"is": "bare W(110)", "work_function_eV": {"r²SCAN+rVV10": 4.99}}, "SiO₂": {"is": "amorphous SiO₂ with 4.1 OH per nm²", "note": "This is one patch of 1.5 nm² of one glass, whose sites differ from each other and from other patches'. It has strained small rings, and hollows about 5 Å deep.", "slab's_band_edges_from_the_vacuum_eV": {"r²SCAN+rVV10": {"highest_filled": -8.15, "lowest_empty": -1.93}, "HSE06-D3(BJ)": {"highest_filled": -9.09, "lowest_empty": -1.75}}}}, "precursor_on_the_clean_surfaces": {"W(110)": {"cell": "1.13 nm², 64 atoms before the gas, 3×3 k-points and 510 eV", "whole_molecule": {"held_by": "4 bonds between its Hf and the face's W and 3 bonds between its Cl and the face's W", "shortest_distances_Å": {"its Hf to the face's W": 2.76, "its Cl to the face's W": 2.51}, "its_most_stretched_bond": "Hf–Cl, by 10%", "bader_charge_of_the_bound_molecule_e": -0.65, "binding_energy_eV": {"r²SCAN+rVV10": -3.09, "rev-vdW-DF2": -2.74, "optB88-vdW": -2.7, "spread": "0.39 eV (13%)"}, "vibrations": "calculated", "desorption": {"log10_prefactor_per_second_at_250_C": 17.4, "log10_rate_constant_per_second": {"r²SCAN+rVV10": [-18.1, -11.3, -6.7], "rev-vdW-DF2": [-14.0, -8.0, -3.9], "optB88-vdW": [-13.5, -7.6, -3.6], "spread": [4.6, 3.7, 3.1]}}}, "fastest_reaction_by_r²SCAN+rVV10_at_250_C": {"equation": "HfCl₄ → HfCl₃* + Cl*", "doubts": ["Some of these results are doubtful; see the notes after them."], "sort": "scission of its Hf–Cl bond", "lengths_at_its_top_Å": {"Hf–Cl, parting": 3.27}, "bader_charge_of_the_gas's_atoms_at_its_end_e": -1.16, "reaction_energy_eV": {"rev-vdW-DF2": -2.66, "optB88-vdW": -2.48}, "vibrations": "calculated", "log10_prefactor_per_second_at_250_C": 12.2, "notes_on_the_results": {"doubts": ["By r²SCAN+rVV10 at 250 °C its product mostly falls back, so its rate rests on the assumed further step, and would be higher if that is quicker, as when its parts move apart on the metal or one of them desorbs."]}}}, "SiO₂": {"cell": "1.45 nm², 101 atoms before the gas, 1×1 k-points and 540 eV", "whole_molecule": {"held_by": "2 bonds between its Hf and the face's O and 2 hydrogen bonds between its Cl and the face's H", "shortest_distances_Å": {"its Hf to the face's O": 2.32, "its Cl to the face's H": 2.36}, "its_most_stretched_bond": "Hf–Cl, by 6%", "bader_charge_of_the_bound_molecule_e": -0.04, "binding_energy_eV": {"r²SCAN+rVV10": -1.32, "rev-vdW-DF2": -1.03, "optB88-vdW": -1.28, "HSE06-D3(BJ)": -1.36, "ωB97M-V": -1.44, "spread": "0.41 eV (31%)"}, "vibrations": "calculated", "desorption": {"log10_prefactor_per_second_at_250_C": 17.4, "log10_rate_constant_per_second": {"r²SCAN+rVV10": [3.0, 5.7, 7.6], "rev-vdW-DF2": [6.4, 8.5, 9.9], "optB88-vdW": [3.5, 6.2, 8.0], "HSE06-D3(BJ)": [2.5, 5.4, 7.3], "ωB97M-V": [1.6, 4.6, 6.7], "spread": [4.8, 3.9, 3.2]}}}, "fastest_reaction_by_r²SCAN+rVV10_at_250_C": {"equation": "O–H* + HfCl₄ → O–HfCl₃* + HCl", "sort": "exchange of its Cl with the face's O–H", "lengths_at_its_top_Å": {"O–H, parting": 1.39, "H–Cl, forming": 1.43, "Hf–O, forming": 2.1}, "reaction_energy_with_the_by_product_in_the_gas_eV": {"r²SCAN+rVV10": -0.56, "rev-vdW-DF2": -0.43, "optB88-vdW": -0.59, "HSE06-D3(BJ)": -0.66, "ωB97M-V": -0.67, "spread": "0.24 eV (43%)"}, "desorption_barrier_of_the_by_product_eV": {"r²SCAN+rVV10": 0.5, "rev-vdW-DF2": 0.4, "optB88-vdW": 0.49, "HSE06-D3(BJ)": 0.43, "ωB97M-V": 0.49, "spread": "0.10 eV (20%)"}, "vibrations": "calculated", "log10_prefactor_per_second_at_250_C": 12.5}}}, "inhibitor_on_the_clean_surfaces": {"W(110)": {"cell": "1.13 nm², 64 atoms before the gas, 3×3 k-points and 540 eV", "doubts": ["Some of these results are doubtful; see the notes after them."], "whole_molecule": {"held_by": "1 bond between its C and the face's W and 3 bonds between its O and the face's W", "shortest_distances_Å": {"its C to the face's W": 2.18, "its O to the face's W": 2.12}, "its_most_stretched_bond": "C–O, by 24%", "bader_charge_of_the_bound_molecule_e": -0.99, "binding_energy_eV": {"r²SCAN+rVV10": -2.24, "rev-vdW-DF2": -1.94, "optB88-vdW": -1.93, "spread": "0.31 eV (14%)"}, "vibrations": "calculated", "desorption": {"log10_prefactor_per_second_at_250_C": 18.8, "log10_rate_constant_per_second": {"r²SCAN+rVV10": [-7.5, -2.4, 1.0], "rev-vdW-DF2": [-3.9, 0.5, 3.4], "optB88-vdW": [-3.8, 0.6, 3.5], "spread": [3.7, 3.0, 2.5]}}}, "fastest_reaction_by_r²SCAN+rVV10_at_250_C": {"equation": "acetone → C₃H₅O* + H*, by C–H scission", "doubts": ["Some of these results are doubtful; see the notes after them."], "sort": "scission of one of its C–H bonds", "lengths_at_its_top_Å": {"C–H, parting": 1.5}, "bader_charge_of_the_gas's_atoms_at_its_end_e": -1.66, "reaction_energy_eV": {"r²SCAN+rVV10": -2.92, "rev-vdW-DF2": -2.45, "optB88-vdW": -2.27, "spread": "0.65 eV (22%)"}, "vibrations": "calculated", "log10_prefactor_per_second_at_250_C": 13.2, "notes_on_the_results": {"doubts": ["Its reaction energy is that of a lower form of the product, to which no way was calculated."]}}, "notes_on_the_results": {"doubts": ["The bound molecule has a bond far longer than in the gas (C–O, by 24%), so it's only loosely called whole."]}}, "SiO₂": {"cell": "1.45 nm², 101 atoms before the gas, 1×1 k-points and 540 eV", "whole_molecule": {"held_by": "2 hydrogen bonds between its O and the face's H", "shortest_distances_Å": {"its O to the face's H": 1.71}, "bader_charge_of_the_bound_molecule_e": 0.07, "binding_energy_eV": {"r²SCAN+rVV10": -1.16, "rev-vdW-DF2": -1.14, "optB88-vdW": -1.3, "HSE06-D3(BJ)": -1.2, "ωB97M-V": -1.14, "spread": "0.16 eV (14%)"}, "vibrations": "calculated", "desorption": {"log10_prefactor_per_second_at_250_C": 17.5, "log10_rate_constant_per_second": {"r²SCAN+rVV10": [4.9, 7.3, 8.9], "rev-vdW-DF2": [5.2, 7.6, 9.1], "optB88-vdW": [3.3, 6.0, 7.9], "HSE06-D3(BJ)": [4.4, 6.9, 8.6], "ωB97M-V": [5.1, 7.5, 9.1], "spread": [1.9, 1.6, 1.2]}}}, "fastest_reaction_by_r²SCAN+rVV10_at_250_C": {"equation": "O–H* + acetone → O–(acetone·H)*", "doubts": ["Some of these results are doubtful; see the notes after them."], "sort": "addition of the face's O–H across its C=O bond", "lengths_at_its_top_Å": {"O–H, parting": 1.42, "H–O, forming": 1.07, "C–O, forming": 2.08}, "bader_charge_of_the_gas's_atoms_at_its_end_e": 0.0, "reaction_energy_eV": {"r²SCAN+rVV10": -0.64, "rev-vdW-DF2": -0.5, "optB88-vdW": -0.57, "HSE06-D3(BJ)": -0.58, "ωB97M-V": -0.62, "spread": "0.14 eV (22%)"}, "vibrations": "calculated", "log10_prefactor_per_second_at_250_C": 11.7, "notes_on_the_results": {"doubts": ["By r²SCAN+rVV10 at 250 °C its product mostly falls back, so its rate rests on the assumed further step, and would be higher if that is quicker.", "Its reaction energy is that of a lower form of the product, to which no way was calculated."]}}, "other_reactions": [{"equation": "acetone → C₃H₆O*, with new covalent bonds", "r²SCAN+rVV10": {"reaction_energy_eV": -1.3}}]}}, "inhibitor_layers": {"W(110)": {"form": "a layer of C₃H₅O from acetone, held by C–W and O–W bonds (acetone → C₃H₅O* + ½ H₂)", "molecules_in_the_cell": 7, "molecules_per_nm2": 4.7, "height_Å": 4.3, "bonds_to_the_face": {"C–W": {"for_each_molecule": 3.1, "mean_Å": 2.38}, "O–W": {"for_each_molecule": 2.0, "mean_Å": 2.15}}, "share_of_the_face_hidden_from_above": 0.95, "widest_opening_from_above_Å": 1.5, "widest_opening_with_one_missing_Å": 3.5, "energy_of_adding_the_first_eV": {"r²SCAN+rVV10": -2.08, "rev-vdW-DF2": -1.84, "optB88-vdW": -1.78, "spread": "0.30 eV (14%)"}}, "SiO₂": {"no_layer": "No layer was built, since by r²SCAN+rVV10 the whole molecule leaves within a second even at 100 °C, and no reaction that was found would leave a lasting product within an hour at 1 kPa and up to 400 °C."}}, "comparison": {"about": "These are calculated steps on ideal slabs, and no forecast of whether or where a film grows, even where the methods agree. A rule that we built on such steps called 22 of 50 published cases of selective deposition rightly (44%), where always saying “no selectivity” gets 25. What follows comes from the same states as the rates above. The precursor's uptake is how often an empty site gains it for at least a second. Where the bound molecule stays that long, every collision is assumed to count, less any that a calculated saddle before that state turns back. Otherwise it's the collisions times the chance of its likeliest reaction that leaves its central atom there. It has a range where a product can fall back or carry that atom off, or where the whole molecule, if it ignored its neighbours, would fill most sites but leaves within a second, as the further step that uses that state up takes a second or no time. Where r²SCAN+rVV10 has a by-product leave within that second, its calculated exit is the further step, and gives no range. By our own criterion the inhibitor stays where a lone molecule takes the layer's form within 100 s at 100 Pa, and then can't return to the gas within a second. A form that loses an H to a metal, or an acidic one to a bare metallic nitride's N or a metal's adsorbed O (whose hop to the metal is assumed), stays instead unless it's over 0.2 eV uphill in free energy, with that H adsorbed or gone as H₂ at 0.1 Pa, and always where we lack the H's energy. The layer is then taken to be complete, unless heat removes one of its molecules, or takes one over the top of a scission on a metal (other than a β hydrogen's), within a second, which may only thin it, and the precursor then has no rate. Nor has it where a form that wouldn't last crosses such a top, or loses one of two fragments other than H, sooner than it returns to the gas. Otherwise, where no form stays the surface is taken to be clean, though a few molecules may still break there, and where only another form does, whose layer wasn't calculated, the precursor has no rate. A layer is full by our own cut-off on what a further molecule gains, and a missing molecule's site is as it was before the inhibitor came. Further bonds, cross-links and reactions of a molecule's leftover ligands are left out, and only a few sorts of loss were searched. A form that has given off a by-product is assumed not to return, though on a hydroxylated oxide it might, by taking a neighbouring OH's proton.", "the_inhibitor's_fate": {"W(110)": {"note": "These leave out its decomposition, which has no calculated rate.", "r²SCAN+rVV10": ["stays unless it decomposes", "stays unless it decomposes", "stays unless it decomposes"], "rev-vdW-DF2": ["stays unless it decomposes", "stays unless it decomposes", "stays unless it decomposes"], "optB88-vdW": ["stays unless it decomposes", "stays unless it decomposes", "stays unless it decomposes"]}, "SiO₂": {"r²SCAN+rVV10": ["reacts too slowly to stay", "reacts too slowly to stay", "reacts too slowly to stay"], "rev-vdW-DF2": ["reacts too slowly to stay", "reacts too slowly to stay", "reacts too slowly to stay"], "optB88-vdW": ["reacts too slowly to stay", "reacts too slowly to stay", "reacts too slowly to stay"], "HSE06-D3(BJ)": ["reacts too slowly to stay", "reacts too slowly to stay", "reacts too slowly to stay"], "ωB97M-V": ["reacts too slowly to stay", "reacts too slowly to stay", "reacts too slowly to stay"]}}, "log10_of_the_precursor's_uptake_on_W(110)_over_that_on_SiO₂": {"without the inhibitor": {"r²SCAN+rVV10": [0.0, 0.0, 0.0], "rev-vdW-DF2": [0.1, 0.4, 1.0], "optB88-vdW": [0.0, 0.0, 0.1], "spread": [0.1, 0.4, 1.0]}}, "at_250_C": {"the inhibitor": "By r²SCAN+rVV10, on W(110) the inhibitor stays unless it decomposes, and on SiO₂ it reacts too slowly to stay. On W(110) no rate is given for the layer's loss by heat or H₂O.", "without the inhibitor": "By r²SCAN+rVV10, on W(110) the precursor binds by 3.1 eV and stays, and is assumed to be taken up at every collision, which is an upper limit, as any barrier on its way in is left out. On SiO₂ the precursor is taken up by reacting (O–H* + HfCl₄ → O–HfCl₃* + HCl), at about 10^4 s⁻¹. Its calculated uptake is within tenfold on the two by all 3 methods. It's over 1 s⁻¹ on both by all 3 methods."}}}